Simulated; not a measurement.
{"material": "amorphous SiO₂/largely crystalline HfO₂ with an oxide layer of 75% Pb and 25% Cs", "family": "dipole layers between amorphous silica and largely crystalline hafnia", "design": {"dopant": "Cs", "codopant": "Pb", "share": 75}, "added_cations_1e14_per_cm2": {"Cs": 1.81, "Pb": 5.44}, "method": "Learned potentials made this structure. NEP89 quenched the two films, and PET-MAD relaxed them, and then, with every mass set to 25 u, melted the middle of the stack at 5000 K, held it at 3200 K for 4.5 ps, cooled it to 1400 K in 9 ps and then to 100 K, and relaxed it. r²SCAN at 500 eV (PAW, Γ point, dipole correction) then relaxed it for up to 12 steps, towards 0.12 eV/Å. Atoms tagged 0 stayed where the potentials put them, and those tagged 2 moved as one body. The undoped stacks' and crystalline oxides' values were calculated beforehand in the DFT code, with the same PAW files. A threshold shift is the vacuum step of a blank, which is the same stack with a layer of HfO₂, less this stack's.", "check_against_measurements": "This method missed its check: for six elements, differences between mean shifts were 0.32 V off, where 0.25 was allowed and predicting no change gives 0.44. That supports a large change's direction, and not its size. The other quantities are unchecked. No measured shift was compared for Cs. No measured shift was compared for Pb.", "limits": "There is no silicon channel, gate metal or fixed charge, and the layer was put at the interface by hand. The potentials have no explicit long-range electrostatics. PET-MAD's energies favour large dipoles more than r²SCAN's do, so it probably exaggerates differences between layers. The slab's free faces can set its gap. The melt's height is fixed by an assumed volume for each oxide, which the added thickness mostly repeats.", "note": "This is one small glass. Its step scatters from glass to glass by 0.6 to 1.2 V, depending on the layer, so only the mean of many is a prediction. A state's shares are as the DFT code divides it among the atoms, and another division would give other shares.", "zero_of_the_shifts": "The blank only adds HfO₂ to HfO₂, which should shift nothing, yet its vacuum step lies 0.26 ± 0.05 V from that of the stack with no layer, for an unknown cause. So the zero of these shifts is unsure by about that much, and those from the blank were mostly more negative than the measured ones.", "threshold_shift_of_all_cells_V": {"mean": -1.32, "standard_error": 0.08, "cells": 127, "mean_from_the_stack_with_no_layer": -1.052}, "r2SCAN": {"vacuum_step_hafnia_less_silica_eV": -1.094, "slab_gap_eV": 2.879, "highest_filled_state_shares": {"O": 0.92, "Si": 0.05, "Hf": 0.0, "Pb": 0.02, "Cs": 0.01}, "lowest_empty_state_shares": {"O": 0.36, "Si": 0.01, "Hf": 0.03, "Pb": 0.59, "Cs": 0.02}, "threshold_shift_V": -0.851, "largest_force_left_eV_per_angstrom": 0.1, "dopants": {"Cs": {"effective_coordination_number": 5.69, "oxygen_bond_angstrom": 3.12, "share_of_its_oxygens_on_Si": 0.75, "share_of_its_oxygens_on_Hf": 0.42}, "Pb": {"effective_coordination_number": 2.77, "oxygen_bond_angstrom": 2.271, "share_of_its_oxygens_on_Si": 0.53, "share_of_its_oxygens_on_Hf": 0.6}}, "Si_O_Si_bridges": 43, "oxygens_on_one_Si": 10, "O_O_bonds": 0}, "structure_from_the_learned_potentials": {"cell_angstrom": [10.5, 10.5, 30.0], "elements": "O O O O O Si Si O Si Si Si Si O O O O O O Si O O O Si O Si Si O Si Si O O O O O O Si O O O O Si O O O O Si Si Si O O O Si Si Si O O O O O O O Si O O O Si O O Si Si O O Hf Hf O Hf Hf O Hf O O O O O Hf O O O O Hf O O Hf Hf Hf Hf Hf O Hf O O Hf Hf O O O O O O O O Hf O O Hf O Hf O O O O O Hf O O Hf O O O O O Hf O O O O Hf O Hf O O O Hf O O O O O Pb Cs Pb Pb Cs O O Pb Pb Pb O", "tags": "111000101010110100111100010011000101110011101011010100111101110001110000212121122211121111122121111122212111222222222221211111122122211121121222111111111111111", "positions_angstrom": [[7.266, 0.805, 9.516], [1.149, 7.959, 9.582], [8.416, 8.159, 12.424], [3.056, 2.138, 5.313], [9.836, 2.84, 7.606], [6.588, 8.017, 8.563], [9.086, 9.408, 13.284], [6.633, 6.939, 7.359], [2.746, 8.245, 9.356], [5.746, 5.693, 6.871], [1.981, 4.643, 11.608], [9.728, 3.36, 6.052], [8.977, 9.555, 10.476], [9.06, 9.8, 17.273], [7.892, 8.933, 8.408], [2.089, 1.541, 11.797], [4.562, 0.267, 6.481], [6.863, 2.815, 7.546], [8.384, 8.058, 10.785], [0.106, 6.773, 18.963], [3.927, 2.186, 13.701], [6.878, 7.622, 10.172], [1.737, 2.535, 6.147], [1.404, 1.349, 7.223], [3.181, 6.99, 6.726], [0.388, 6.563, 9.876], [0.522, 5.616, 8.555], [4.098, 9.515, 7.347], [8.564, 1.957, 12.811], [1.428, 1.41, 14.21], [2.936, 9.624, 8.499], [5.341, 8.984, 8.236], [10.031, 4.957, 6.177], [9.969, 2.139, 11.957], [1.696, 6.51, 6.325], [0.788, 2.156, 11.039], [3.506, 8.27, 10.758], [10.481, 7.622, 16.422], [3.284, 7.019, 8.361], [5.412, 4.876, 8.232], [2.411, 2.288, 13.222], [0.537, 1.36, 9.694], [3.447, 5.242, 11.558], [1.871, 3.975, 6.915], [1.279, 3.63, 10.55], [6.883, 3.196, 5.951], [9.925, 9.11, 16.096], [0.152, 6.327, 17.366], [3.531, 8.483, 6.224], [5.418, 10.202, 17.284], [0.426, 2.668, 5.191], [1.339, 10.268, 14.114], [5.512, 3.273, 8.346], [0.095, 1.511, 8.179], [9.336, 6.868, 10.23], [8.438, 2.829, 14.104], [1.011, 5.989, 11.314], [8.867, 8.937, 14.842], [6.562, 4.777, 5.822], [5.336, 0.57, 11.351], [8.346, 0.316, 13.064], [8.413, 10.264, 9.114], [9.449, 0.382, 8.081], [4.343, 6.039, 6.146], [8.344, 2.953, 5.344], [6.37, 1.545, 10.653], [5.618, 2.798, 9.877], [2.794, 9.656, 13.847], [0.892, 5.282, 7.017], [4.426, 1.811, 6.104], [4.299, 2.592, 7.527], [5.72, 2.302, 5.256], [7.368, 1.75, 24.379], [0.373, 2.742, 20.676], [2.115, 0.606, 24.798], [0.353, 8.038, 20.683], [3.867, 1.756, 24.378], [3.8, 9.308, 19.218], [9.158, 0.121, 19.38], [2.112, 5.86, 24.806], [0.364, 3.01, 22.8], [9.115, 8.299, 24.748], [5.608, 9.377, 21.128], [2.036, 6.835, 20.734], [3.91, 2.798, 20.686], [5.619, 0.606, 24.802], [3.812, 4.08, 19.089], [5.821, 5.339, 17.26], [2.137, 1.64, 20.832], [7.376, 2.681, 20.67], [9.13, 1.595, 20.872], [0.362, 5.535, 22.991], [3.862, 7.01, 24.376], [2.061, 0.185, 19.406], [9.115, 9.667, 23.269], [5.566, 5.422, 19.248], [7.336, 7.905, 20.726], [5.624, 4.137, 21.032], [9.047, 5.364, 19.542], [9.131, 6.841, 20.985], [9.112, 5.858, 24.809], [0.364, 1.752, 24.379], [5.616, 9.671, 23.273], [0.692, 9.944, 15.582], [5.614, 5.862, 24.805], [2.105, 9.381, 21.144], [7.291, 9.229, 19.176], [2.183, 4.15, 21.119], [7.367, 0.284, 22.981], [5.614, 3.048, 24.753], [9.116, 3.044, 24.761], [2.114, 9.673, 23.27], [2.111, 8.301, 24.742], [0.364, 8.261, 22.789], [7.365, 7.007, 24.378], [0.364, 0.288, 22.983], [9.114, 4.417, 23.286], [7.374, 3.007, 22.8], [5.611, 8.302, 24.748], [7.371, 1.239, 19.088], [3.865, 8.262, 22.79], [0.36, 4.19, 19.292], [2.195, 5.33, 19.314], [3.866, 6.621, 19.019], [5.577, 6.853, 20.862], [5.651, 0.123, 19.497], [1.589, 5.612, 17.297], [7.369, 8.256, 22.792], [3.864, 5.534, 22.993], [0.208, 9.621, 13.083], [3.868, 0.288, 22.986], [5.615, 4.422, 23.283], [2.116, 3.047, 24.753], [5.645, 1.592, 20.956], [9.064, 4.108, 21.162], [7.456, 4.001, 19.097], [0.363, 7.009, 24.375], [0.445, 9.386, 19.198], [3.825, 7.932, 20.688], [9.113, 0.601, 24.799], [9.104, 9.403, 21.059], [7.366, 5.534, 22.992], [2.112, 4.42, 23.282], [3.866, 3.01, 22.796], [4.004, 1.397, 19.113], [7.365, 2.288, 11.713], [1.83, 3.829, 13.065], [9.314, 5.387, 17.317], [7.053, 8.483, 17.097], [6.316, 5.0, 12.042], [2.962, 7.328, 12.556], [4.111, 1.636, 16.885], [0.208, 2.771, 16.363], [0.318, 1.372, 19.049], [7.386, 6.573, 19.139], [4.973, 0.241, 13.439], [3.505, 8.783, 16.999], [7.371, 4.013, 16.7], [2.486, 0.232, 17.35]]}, "structure_after_r2SCAN": {"cell_angstrom": [10.5, 10.5, 30.0], "elements": "O O O O O Si Si O Si Si Si Si O O O O O O Si O O O Si O Si Si O Si Si O O O O O O Si O O O O Si O O O O Si Si Si O O O Si Si Si O O O O O O O Si O O O Si O O Si Si O O Hf Hf O Hf Hf O Hf O O O O O Hf O O O O Hf O O Hf Hf Hf Hf Hf O Hf O O Hf Hf O O O O O O O O Hf O O Hf O Hf O O O O O Hf O O Hf O O O O O Hf O O O O Hf O Hf O O O Hf O O O O O Pb Cs Pb Pb Cs O O Pb Pb Pb O", "tags": "111000101010110100111100010011000101110011101011010100111101110001110000212121122211121111122121111122212111222222222221211111122122211121121222111111111111111", "positions_angstrom": [[7.253, 0.791, 9.54], [1.187, 7.916, 9.671], [8.41, 8.16, 12.412], [3.056, 2.138, 5.313], [9.836, 2.84, 7.606], [6.588, 8.017, 8.563], [9.03, 9.409, 13.304], [6.633, 6.939, 7.359], [2.773, 8.243, 9.379], [5.746, 5.693, 6.871], [1.982, 4.612, 11.7], [9.728, 3.36, 6.052], [9.001, 9.551, 10.459], [8.707, 9.831, 17.324], [7.892, 8.933, 8.408], [2.024, 1.416, 11.908], [4.562, 0.267, 6.481], [6.863, 2.815, 7.546], [8.389, 8.064, 10.773], [-0.314, 6.768, 19.093], [3.839, 2.099, 13.79], [6.877, 7.629, 10.17], [1.737, 2.535, 6.147], [1.404, 1.349, 7.223], [3.181, 6.99, 6.726], [0.379, 6.529, 9.89], [0.522, 5.616, 8.555], [4.098, 9.515, 7.347], [8.581, 1.976, 12.767], [1.32, 1.388, 14.341], [2.936, 9.624, 8.499], [5.341, 8.984, 8.236], [10.031, 4.957, 6.177], [9.973, 2.197, 11.9], [1.696, 6.51, 6.325], [0.837, 2.124, 11.05], [3.539, 8.273, 10.777], [10.112, 7.629, 16.549], [3.284, 7.019, 8.361], [5.412, 4.876, 8.232], [2.32, 2.208, 13.319], [0.564, 1.364, 9.686], [3.379, 5.358, 11.796], [1.871, 3.975, 6.915], [1.494, 3.546, 10.579], [6.883, 3.196, 5.951], [9.614, 9.128, 16.18], [-0.238, 6.33, 17.502], [3.531, 8.483, 6.224], [5.065, 10.184, 17.418], [0.426, 2.668, 5.191], [1.21, 10.242, 14.325], [5.512, 3.273, 8.346], [0.095, 1.511, 8.179], [9.332, 6.874, 10.214], [8.462, 2.794, 14.089], [0.918, 5.865, 11.311], [8.662, 8.981, 14.845], [6.562, 4.777, 5.822], [5.316, 0.638, 11.398], [8.354, 0.328, 12.977], [8.409, 10.267, 9.116], [9.449, 0.382, 8.081], [4.343, 6.039, 6.146], [8.344, 2.953, 5.344], [6.369, 1.57, 10.668], [5.613, 2.812, 9.879], [2.684, 9.623, 14.202], [0.892, 5.282, 7.017], [4.426, 1.811, 6.104], [4.299, 2.592, 7.527], [5.72, 2.302, 5.256], [6.987, 1.686, 24.516], [-0.001, 2.703, 20.805], [1.734, 0.543, 24.935], [-0.04, 7.997, 20.82], [3.486, 1.693, 24.515], [3.442, 9.272, 19.356], [8.788, 0.094, 19.518], [1.731, 5.797, 24.943], [-0.017, 2.946, 22.937], [8.734, 8.236, 24.885], [5.248, 9.329, 21.259], [1.638, 6.789, 20.864], [3.53, 2.754, 20.82], [5.238, 0.543, 24.939], [3.422, 4.041, 19.222], [5.425, 5.341, 17.416], [1.765, 1.592, 20.962], [6.997, 2.638, 20.796], [8.755, 1.544, 21.003], [-0.019, 5.472, 23.128], [3.481, 6.947, 24.513], [1.684, 0.14, 19.542], [8.734, 9.604, 23.406], [5.173, 5.398, 19.406], [6.96, 7.866, 20.859], [5.254, 4.087, 21.156], [8.663, 5.33, 19.681], [8.752, 6.792, 21.135], [8.731, 5.795, 24.946], [-0.017, 1.689, 24.516], [5.235, 9.608, 23.41], [0.41, 9.961, 15.723], [5.233, 5.799, 24.942], [1.728, 9.332, 21.272], [6.94, 9.188, 19.284], [1.8, 4.098, 21.252], [6.986, 0.221, 23.118], [5.233, 2.985, 24.89], [8.734, 2.981, 24.898], [1.733, 9.61, 23.407], [1.73, 8.238, 24.879], [-0.017, 8.198, 22.926], [6.984, 6.944, 24.515], [-0.017, 0.225, 23.12], [8.733, 4.354, 23.424], [6.993, 2.944, 22.937], [5.23, 8.239, 24.885], [6.992, 1.203, 19.222], [3.484, 8.199, 22.927], [-0.022, 4.168, 19.434], [1.814, 5.295, 19.45], [3.478, 6.59, 19.163], [5.187, 6.814, 21.004], [5.274, 0.083, 19.641], [1.204, 5.623, 17.439], [6.988, 8.193, 22.929], [3.483, 5.471, 23.13], [0.172, 9.573, 13.203], [3.487, 0.225, 23.123], [5.234, 4.359, 23.42], [1.735, 2.984, 24.89], [5.271, 1.541, 21.099], [8.672, 4.056, 21.288], [7.089, 3.951, 19.198], [-0.018, 6.946, 24.512], [0.059, 9.355, 19.33], [3.434, 7.89, 20.825], [8.732, 0.538, 24.936], [8.718, 9.357, 21.192], [6.986, 5.471, 23.129], [1.731, 4.357, 23.419], [3.485, 2.946, 22.933], [3.644, 1.368, 19.247], [7.376, 2.339, 11.69], [1.77, 3.753, 13.118], [8.928, 5.386, 17.444], [6.704, 8.558, 17.171], [6.258, 5.058, 12.092], [2.596, 7.466, 12.526], [3.742, 1.596, 17.011], [-0.158, 2.755, 16.402], [-0.051, 1.347, 19.18], [6.998, 6.518, 19.306], [4.924, 0.211, 13.465], [3.143, 8.723, 17.114], [6.983, 4.055, 16.849], [2.139, 0.18, 17.503]]}, "run_times": ["melt and quench of 2 cells with the learned potential PET-MAD, 64 runs (159 atoms): 3,173 to 6,071 s each on 4 vCPUs (AMD EPYC).", "r²SCAN relaxation, 127 runs (159 atoms): 117 to 1,198 s each on 16 vCPUs (AMD EPYC, Intel Xeon).", "HSE06 single point, 4 runs (159 atoms): 474 to 796 s each on 16 vCPUs (AMD EPYC, Intel Xeon)."]}